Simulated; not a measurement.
{"formula": "BaAlRuO6", "space_group": "P312", "property": "electronic permittivity and Born charges", "method": {"name": "HSE06 perturbation theory, with the ions held, on the structure from r²SCAN, in its magnetic order and averaged over that order's domains", "program": "dft", "known_error": "In our tests of HSE06 on 15 magnetic insulators, beside four in which it gave no value or didn't finish, the electronic permittivity was typically 6% from the measured one, and no crystal's mean error was much over 10%, except in two compounds of Eu, whose values were 20 and 51% too high, but no tested crystal had a moment on a 4d or 5d metal."}, "notes": ["The indices and the reflectance, at normal incidence, hold well below the gap and above the vibrations, and the polarisability is by Clausius and Mossotti's relation. A single permittivity is a mean over directions, and the single index and the reflectance follow from the mean electronic permittivity. The principal indices are listed lowest first, and the birefringence is their spread.", "Tensors have x along a and y in the plane of a and b, and a Born tensor is that of the atom at its site's listed position, with a row for each direction of the field.", "The structure's stability wasn't tested in HSE06.", "The remaining notes are on the crystal's structure and ground state.", "r²SCAN can choose the wrong magnetic order, or give one to a crystal that really has none."], "caution": "Some of these results are doubtful; see the notes after them.", "values": {"electronic_permittivity": 4.52, "refractive_index": 2.13, "principal_refractive_indices": [1.969, 2.201, 2.201], "birefringence": 0.232, "reflectance_below_the_gap": 0.13, "electronic_polarisability_Å3_per_formula_unit": 16.2, "electronic_permittivity_tensor": [[4.84, 0, 0], [0, 4.84, 0], [0, 0, 3.88]], "born_charges_e": [{"site": "Ba", "mean": 3.06, "tensor": [[2.68, 0, 0], [0, 2.68, 0], [0, 0, 3.83]]}, {"site": "Al", "mean": 3.07, "tensor": [[4.38, 0, 0], [0, 4.38, 0], [0, 0, 0.45]]}, {"site": "Ru", "mean": 4.96, "tensor": [[5.23, 0, 0], [0, 5.23, 0], [0, 0, 4.41]]}, {"site": "O", "mean": -1.85, "tensor": [[-1.35, -0.48, 0.41], [-0.46, -2.75, 0.83], [0.51, 0.6, -1.45]]}]}, "structure": {"cell": {"a": 5.073, "c": 5.644}, "sites": [["Ba", "1a", 0, 0, 0], ["Al", "1d", "1/3", "2/3", 0.5], ["Ru", "1f", "2/3", "1/3", 0.5], ["O", "6l", 0.411, 0.0017, 0.6932]], "relaxed_in": "r²SCAN", "starting_structure": "a calculated one from the Alexandria database"}, "ground_state": {"method": "r²SCAN", "program": "dft", "energy_above_hull_meV_per_atom": 95, "magnetic_order": "antiferromagnetic"}, "notes_on_the_results": {"notes": ["Where the gap without exact exchange is narrow or closed, as it is here, HSE06's electronic permittivity can be far off.", "The remaining notes are on the crystal's structure and ground state.", "Without a U, the gap in r²SCAN of a compound with moments on an open d shell can be several times too narrow.", "The ground state leaves out spin–orbit coupling, which is strong on Ru, and can change or remove the moments, and with them the order and any gap."]}, "run_times": {"this_property": ["HSE06 single point (18 atoms, 36 k-points, spin-polarised): 73 s on 16 vCPUs (Intel Xeon).", "HSE06 DFPT permittivity and Born charges with their ground state (18 atoms, 36 k-points, further k-points of its own for the field's response, spin-polarised): 8.4 min on 32 vCPUs (Intel Xeon).", "Together these used 4.8 vCPU-hours."]}}